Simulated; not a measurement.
{"formula": "NiF2", "space_group": "P4_2/mnm", "property": "a calculation that gave no result", "of": {"calculation": "a search for hops corrected by DFT", "settings": {"ion": "F", "by": "interstitial", "charge": 0, "directions": 1}}, "method": {"name": "a search for hops corrected by DFT, for the crystal as relaxed in r²SCAN+U (U = 2.4 eV on Ni)", "program": "UPET 0.3.1, and the DFT code"}, "notes": ["The remaining notes are on the crystal's structure and ground state.", "In our tests on five chlorides and bromides, the gap in r²SCAN with a U was up to 1.5 eV too narrow. We have tested no fluoride, whose gap may be several eV too narrow.", "r²SCAN+U can choose the wrong magnetic order, or give one to a crystal that really has none."], "structure": {"cell": {"a": 4.663, "c": 3.073}, "sites": [["Ni", "2a", 0, 0, 0], ["F", "4f", 0.303, 0.303, 0]], "relaxed_in": "r²SCAN+U (U = 2.4 eV on Ni)", "starting_structure": "a measured one from the Crystallography Open Database"}, "ground_state": {"method": "r²SCAN+U", "program": "dft", "energy_above_hull_meV_per_atom": 0, "magnetic_order": "antiferromagnetic"}, "notes_on_the_results": {"notes": ["No barrier is given for interstitial F in a neutral cell, since DFT didn't settle the saddle in 10 steps from the learned potential's structure. The search ran in the learned potential PET-OMat, in a supercell of 48 atoms that repeats every 9.0 Å, with the crystal's lattice held. The supercell is neutral, but its interstitial may pass charge to the crystal's bands, and a real one may be charged. As the potential relaxes it in this supercell, without DFT, the interstitial can rest in several forms. Form A is a pair of F atoms 2.03 Å apart that share one F site. Form B, which is 0.01 eV higher, is at (0.05, 0.43, 0.00), with 1 Ni at 2.02 Å and 2 F at 1.99 to 2.23 Å. In r²SCAN+U, form A is the lowest, and form B is 0.04 eV higher. Energies are counted from the interstitial's lowest form, and the potential's values, in the same supercell, are in brackets. Those values, all of the potential's other figures below and the lengths of the hops come from structures that the potential relaxed and DFT didn't. The interstitial's hops calculated in r²SCAN+U are one from form B to form B, of 0.83 Å, with its saddle at 0.00 eV (0.04); one from form A to form B, in which 2 atoms move together, by 1.25 and 1.02 Å, at 0.04 eV (0.05); one from form A to form B, of 1.02 Å, at 0.05 eV (0.05). DFT's steps broke off before they had settled the saddle at 0.04 eV, so that energy is only the last step's, and is no result. The potential's own energies, on structures that it relaxed and DFT didn't, give 0.05 eV in this supercell. Taken as they stand, DFT's give a path along ⟨110⟩ at 0.05 eV. That figure comes from a run that broke down, so it is no result. For such a defect a potential can be much farther from DFT than for a simple ion in a salt. In the supercell the potential has 0.05 eV for the saddle that limits its own easiest path, and on the same structures, with no atom moved, a second potential, MACE-MPA-0, has 0.07 eV."]}, "run_times": {"this_calculation": ["The learned potential PET-OMat, relaxations and nudged elastic bands for an interstitial's hops, then single points of the smaller cell in MACE-MPA-0 (49 atoms, at least 6 paths, minima and saddles relaxed again with 289 atoms): 5.1 min on 16 vCPUs (AMD EPYC).", "The learned potential PET-OMat, finite-difference Hessian to precondition DFT's steps, 5 runs (49 atoms): 24 to 28 s each on 4 vCPUs, summing to 2.2 min.", "r²SCAN+U single point, 31 runs (49 atoms, 1 k-point, spin-polarised): 15 to 57 s each on 4 vCPUs, summing to 18 min.", "Together these used 2.7 vCPU-hours."]}}